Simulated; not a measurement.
{"formula": "Mg4NiZn3", "space_group": "P4/mmm", "property": "relaxed structure and formation energy", "method": {"name": "r²SCAN", "program": "dft", "known_error": "On alloys and other crystals with few anions or none in our tests, it missed measured formation enthalpies by 0.05 eV per atom and volumes by 1.5% on average. Its competing phases and elements may have used any of our builds. Put on one zero, their energies agreed within 0.13 meV per atom in nine of ten, but about one magnetic run in fifty ended in another state."}, "notes": ["The hull is built from a list of measured and predicted phases of these elements, in the same method. Most of those were relaxed by a learned potential and then loosely by DFT, which in a few left the potential's cell as it was.", "In our tests the cohesive energies of 22 transition metals missed by 0.4 eV per atom on average, and a compound carries its elements' errors in proportion.", "The states at the Fermi level are averaged over about 0.1 eV.", "A label such as Mg1 counts that element's sites, in the structure's order.", "The formation energy is relative to hcp Mg, ferromagnetic fcc Ni and hcp Zn.", "Our list of phases has no other structure of this formula, so none was compared."], "values": {"formation_energy_eV_per_atom": -0.086, "energy_above_hull_meV_per_atom": 104, "cohesive_energy_eV_per_atom": 2.07, "band_gap_eV": 0.0, "states_at_fermi_level_per_eV_per_atom": 0.33, "unenhanced_sommerfeld_coefficient_mJ_per_K2_per_mol_of_atoms": 0.79, "density_g_per_cm3": 4.47, "volume_Å3_per_atom": 16.34, "magnetic_order": "none", "dimensions_of_bonding": 3, "is_polar": false, "nearest_neighbours_Å": {"Mg–Ni": 2.65, "Mg–Zn": 2.78}, "neighbours": {"Mg1": "4 Ni at 2.65 Å, 4 Zn at 2.78 Å and 5 Mg (1 at 2.85 and 4 at 3.16 Å)", "Mg2": "8 Zn (4 at 2.83 and 4 at 2.84 Å) and 4 Mg at 3.16 Å", "Ni": "8 Mg at 2.65 Å and 2 Zn at 3.08 Å", "Zn1": "8 Mg at 2.83 Å and 4 Zn at 3.16 Å", "Zn2": "8 Mg (4 at 2.78 and 4 at 2.84 Å), 1 Ni at 3.08 Å and 4 Zn at 3.16 Å"}, "shortest_distances_of_other_pairs_Å": {"Ni–Ni": 3.16}, "lowest_mixture_of_other_formulas": [{"formula": "Mg2NiZn3", "space_group": "R-3m", "share_of_atoms": 0.75, "formation_energy_eV_per_atom": -0.253, "structure_is_from": "Alexandria"}, {"formula": "Mg", "share_of_atoms": 0.25}], "energy_above_that_mixture_meV_per_atom": 104}, "structure": {"cell": {"a": 3.156, "c": 13.117}, "sites": [["Mg", "2g", 0, 0, 0.1087], ["Mg", "2g", 0, 0, 0.3679], ["Ni", "1c", 0.5, 0.5, 0], ["Zn", "1d", 0.5, 0.5, 0.5], ["Zn", "2h", 0.5, 0.5, 0.2345]], "relaxed_in": "r²SCAN", "before_relaxation": {"source": "a guess, made by putting other elements into a known structure and scaling its cell", "space_group": "P4/mmm", "cell": {"a": 3.054, "c": 14.571}, "sites": [["Mg", "2g", 0, 0, 0.0941], ["Mg", "2g", 0, 0, 0.364], ["Ni", "1c", 0.5, 0.5, 0], ["Zn", "1d", 0.5, 0.5, 0.5], ["Zn", "2h", 0.5, 0.5, 0.2285]]}}, "notes_on_the_results": {"notes": ["DFT reaches this structure both by itself and after a learned potential has taken the relaxation's first steps. No distortion of lower symmetry was looked for, except any that an order of spins or orbitals brings, so the crystal may be unstable against one.", "No lower state came from starting with parallel or opposed spins."]}, "run_times": {"relaxation_and_ground_state": ["The learned potential PET-OMat, first guess at the structure, which DFT may not use (8 atoms): 7 s on 4 vCPUs (AMD EPYC).", "r²SCAN single point, 10 runs: from 7 s (8 atoms, 256 k-points, light settings) to 20 s (16 atoms, 128 k-points, spin-polarised, light settings) on 4 vCPUs (AMD EPYC), summing to 2.2 min.", "r²SCAN single point (16 atoms, 128 k-points, spin-polarised, light settings): 10 s on 16 vCPUs (AMD EPYC).", "r²SCAN relaxation, 4 runs (8 atoms): from 17 s (288 k-points, 5 steps) to 30 s (288 k-points, 11 steps) on 4 vCPUs (AMD EPYC), summing to 89 s.", "r²SCAN relaxation (8 atoms, 676 k-points, 4 steps): 10 s on 16 vCPUs (AMD EPYC).", "r²SCAN single point with band energies (8 atoms, 324 k-points, bands at 175 k-points): 17 s on 4 vCPUs (AMD EPYC).", "Together these used 22 vCPU-minutes."]}}